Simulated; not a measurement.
{"formula": "Ta3Sb", "space_group": "P4/mmm", "property": "electric field gradients and quadrupole couplings", "method": {"name": "r²SCAN", "program": "dft", "known_error": "In our tests on 74 crystals, 83 quadrupole couplings of various elements lay typically 10% from the measured ones, and within 25% four times in five, though small ones can be far off."}, "notes": ["The gradients are for atoms at rest. Vzz is the tensor's principal value of largest size. A coupling is the size of eQVzz/h, for the isotope's tabulated quadrupole moment Q (Stone, IAEA, INDC(NDS)-0833, 2021). A site's number counts its element's sites in the structure's order.", "Spin–orbit coupling is left out, which can move the gradients at and beside Ta and Sb. In our tests it moved some heavy elements' by next to nothing, and Bi's in Bi₂Se₃ by over half."], "caution": "Some of these results are doubtful; see the notes after them.", "structure": {"cell": {"a": 3.543, "c": 5.968}, "sites": [["Ta", "1a", 0, 0, 0], ["Ta", "2h", 0.5, 0.5, 0.2444], ["Sb", "1b", 0, 0, 0.5]], "relaxed_in": "r²SCAN", "starting_structure": "a calculated one from the Alexandria database"}, "values": {"sites": {"Ta1": {"Vzz_1e21_V_per_m2": 32.7, "asymmetry": 0.0, "isotope": "181Ta", "quadrupole_coupling_size_MHz": 2509, "highest_NQR_line_MHz": 538}, "Ta2": {"Vzz_1e21_V_per_m2": -27.8, "asymmetry": 0.0, "isotope": "181Ta", "quadrupole_coupling_size_MHz": 2135, "highest_NQR_line_MHz": 457}, "Sb": {"Vzz_1e21_V_per_m2": 4.62, "asymmetry": 0.0, "Vzz_axis": "along c (towards a neighbouring Ta)", "isotope": "121Sb", "quadrupole_coupling_size_MHz": 60.6, "highest_NQR_line_MHz": 18.2}}}, "ground_state": {"method": "r²SCAN", "program": "dft", "energy_above_hull_meV_per_atom": 101, "magnetic_order": "none"}, "notes_on_the_results": {"notes": ["By Löwdin's projections, Sb's p orbital along the axis of Vzz holds 1.17 electrons, and the two across it 1.18 each on average. These counts move charge from anions to cations, so they compare only between sites with like neighbours, and to about 0.03 electron. In our tests an imbalance of under 0.2 electron followed the gradient poorly.", "At Ta1 and Ta2, a coarser mesh of k-points may change the gradient by up to a quarter, or by 0.04 × 10²¹ V/m² where it is small.", "The remaining notes are on the crystal's structure and ground state.", "The crystal lies 101 meV per atom above another structure of this formula, a measured one (COD 1538657) in space group Pm-3n."]}, "run_times": {"this_property": ["r²SCAN single point with electric field gradients (4 atoms, 13,312 k-points): 16 s on 16 vCPUs (Intel Xeon).", "r²SCAN single point with electric field gradients (4 atoms, 5,120 k-points): 20 s on 4 vCPUs (Intel Xeon).", "r²SCAN single point (4 atoms, 2,704 k-points): 26 s on 4 vCPUs (Intel Xeon).", "Together these used 7.3 vCPU-minutes."]}}